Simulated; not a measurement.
{"formula": "YZr2RhPt2Zn3", "space_group": "Amm2", "property": "electric field gradients and quadrupole couplings", "method": {"name": "r²SCAN", "program": "dft", "known_error": "These runs use's own PAW data, which differ from the ground state's."}, "notes": ["The gradients are for atoms at rest. Vzz is the tensor's principal value of largest size. A coupling is the size of eQVzz/h, for the isotope's tabulated quadrupole moment Q (Stone, IAEA, INDC(NDS)-0833, 2021). A site's number counts its element's sites in the structure's order.", "Spin–orbit coupling is left out, which can move the gradients at and beside Pt. In our tests it moved some heavy elements' by next to nothing, and Bi's in Bi₂Se₃ by over half.", "We haven't compared a gradient at Pt with measurement, so the known error doesn't cover it."], "caution": "Some of these results are doubtful; see the notes after them.", "structure": {"cell": {"a": 3.613, "b": 12.433, "c": 7.154}, "sites": [["Y", "2a", 0, 0, 0], ["Zr", "4d", 0, 0.1989, 0.4017], ["Rh", "2a", 0, 0, 0.5945], ["Pt", "4e", 0.5, 0.1723, 0.1046], ["Zn", "2b", 0.5, 0, 0.3433], ["Zn", "4e", 0.5, 0.1289, 0.728]], "relaxed_in": "r²SCAN", "starting_structure": "a calculated one from the Open Quantum Materials Database"}, "values": {"sites": {"Y": {"Vzz_1e21_V_per_m2": -4.42, "asymmetry": 0.1}, "Zr": {"Vzz_1e21_V_per_m2": -2.86, "asymmetry": 0.89, "isotope": "91Zr", "quadrupole_coupling_size_MHz": 12.2, "highest_NQR_line_MHz": 3.28}, "Rh": {"Vzz_1e21_V_per_m2": 2.38, "asymmetry": 0.44}, "Pt": {"Vzz_1e21_V_per_m2": 28.1, "asymmetry": 0.36, "Vzz_axis": "along a"}, "Zn1": {"Vzz_1e21_V_per_m2": 1.13, "asymmetry": 0.07, "isotope": "67Zn", "quadrupole_coupling_size_MHz": 3.33, "highest_NQR_line_MHz": 0.997}, "Zn2": {"Vzz_1e21_V_per_m2": -1.34, "asymmetry": 0.46, "isotope": "67Zn", "quadrupole_coupling_size_MHz": 3.96, "highest_NQR_line_MHz": 1.15}}}, "ground_state": {"method": "r²SCAN", "program": "dft", "energy_above_hull_meV_per_atom": 62, "magnetic_order": "none"}, "notes_on_the_results": {"notes": ["By Löwdin's projections in the DFT code, Pt's d orbitals hold 9.02 electrons, and dxy + dx²−y² − (dxz + dyz)/2 − dz² is +0.03, with z along the axis of Vzz. These counts move charge from anions to cations, so they compare only between sites with like neighbours, and to about 0.03 electron. A positive imbalance makes Vzz more positive, but uneven p orbitals, which aren't counted, often outweigh it.", "The gradient at Pt is what is left of large parts that cancel.", "At Y, Zr, Rh, Zn1 and Zn2, a coarser mesh of k-points may change the gradient by up to a quarter, or by 0.04 × 10²¹ V/m² where it is small.", "Where the asymmetry is near 1, Vzz's sign and axis say little."]}, "run_times": {"this_property": ["r²SCAN single point with electric field gradients (9 atoms, 2,496 k-points): 3.1 min on 4 vCPUs (Intel Xeon).", "r²SCAN single point with electric field gradients on a coarser k-mesh as a check (9 atoms, 1,248 k-points): 77 s on 4 vCPUs (Intel Xeon).", "r²SCAN single point (9 atoms, 540 k-points): 53 s on 4 vCPUs (AMD EPYC).", "Together these used 21 vCPU-minutes."]}}